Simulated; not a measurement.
{"formula": "DyVO4", "space_group": "I4_1/amd", "property": "relaxed structure and ground state", "method": {"name": "optB88-vdW", "program": "VASP 6.6.1", "in_general": "The crystal is relaxed with density functional theory in VASP, a plane-wave PAW code, using optB88-vdW, a nonlocal van der Waals functional, with spin. DFT starts from a learned potential's guess (PET-MAD or PET-OMat) where that lies near the starting structure, and from the starting structure too where the guess goes far. A few collinear magnetic orders are tried wherever a moment survives, and the relaxation keeps the starting symmetry unless such an order lowers it. All this is at 0 K, for perfectly ordered crystals, without zero-point energy, spin–orbit coupling or a Hubbard U. VASP gives the energies, forces and stresses, and our own optimiser moves the atoms and the cell, with the stress corrected for the finite cutoff.", "caveats": ["Holding 4f in the core can leave false steps in formation energy against La and Lu, which keep it in the valence. We haven't measured them in optB88-vdW. A frozen 4f shell overstates the lanthanides' contraction. In our r²SCAN tests against measured cells, insulators' volumes were typically 2% too large with Pr or Nd and 1 to 2% too small with Dy to Tm, against 0.5% too large with Y, La or Lu.", "Our PAW files hold the 4f electrons of Dy in the core, as those of a trivalent ion, so its 4f moments and levels are left out unless a method treats that shell by name."]}, "notes": ["Dy is calculated as trivalent, with its 4f electrons held in the core, so their moment and levels are left out.", "Holding 4f in the core can leave false steps in formation energy against La and Lu, which keep it in the valence. We haven't measured them in optB88-vdW. A frozen 4f shell overstates the lanthanides' contraction. In our r²SCAN tests against measured cells, insulators' volumes were typically 2% too large with Pr or Nd and 1 to 2% too small with Dy to Tm, against 0.5% too large with Y, La or Lu."], "structure": {"origin_choice": 2, "cell": {"a": 7.153, "c": 6.304}, "sites": [["Dy", "4a", 0, 0.75, 0.125], ["V", "4b", 0, 0.25, 0.375], ["O", "16h", 0, 0.0653, 0.2007]], "relaxed_in": "optB88-vdW", "starting_structure": "a measured one from the Crystallography Open Database", "before_relaxation": {"space_group": "I4_1/amd", "origin_choice": 2, "cell": {"a": 7.143, "c": 6.313}, "sites": [["Dy", "4a", 0, 0.75, 0.125], ["V", "4b", 0, 0.25, 0.375], ["O", "16h", 0, 0.065, 0.199]]}}, "values": {"volume_Å3_per_atom": 13.44, "density_g_per_cm3": 5.71, "formation_energy_eV_per_atom": -3.306, "band_gap_eV": 2.88, "least_direct_gap_eV": 2.88, "magnetic_order_without_4f_moments": "none"}, "measured": ["Measured at an unlisted temperature: a = 7.143 Å and c = 6.313 Å (Fuess and Kallel, Journal of Solid State Chemistry 5, 11, 1972; COD 1526060). The relaxed volume is 0.1% larger. In the measured cell, the relaxed fractional coordinates put every atom within 0.02 Å of its measured place."], "notes_on_the_results": {"notes": ["Relaxed DyVO₄: space group I4_1/amd, 12 atoms in the primitive cell, 13.44 Å³ per atom, 5.71 g/cm³", "Neighbours: Dy has 8 O (4 at 2.31 and 4 at 2.44 Å) [distorted DyO₈ triangular dodecahedron]. V has 4 O at 1.72 Å [VO₄ tetrahedron, angles 101 to 114°]. O has 1 V at 1.72 Å and 2 Dy at 2.31 and 2.44 Å. The shortest Dy–V distance is 3.15 Å, Dy–Dy 3.91 Å and V–V 3.91 Å.", "Formation energy: −3.306 eV per atom, from hcp Dy (space group P6_3/mmc), bcc V (space group Im-3m) and O₂ molecules.", "Magnetism: no moments survive from a start with parallel spins. Dy's 4f moment is left out, since its 4f electrons are held in the core.", "Band gap (optB88-vdW): 2.88 eV, direct, at Γ."]}, "run_times": {"this_calculation": ["VASP, optB88-vdW single point, 2 runs (12 atoms): 25 s (3×3×3 k-mesh, spin-polarised, light settings) and 80 s (5×5×5 k-mesh) on 16 vCPUs.", "The learned potential PET-OMat, finite-difference Hessian to precondition DFT's relaxation (12 atoms): 12 s on 4 vCPUs (AMD EPYC).", "VASP, optB88-vdW relaxation (12 atoms, 3×3×3 k-mesh, 3 steps): 1.8 min on 16 vCPUs (Intel Xeon).", "VASP, optB88-vdW single point with band energies (12 atoms, 4×4×4 k-mesh, bands at 79 k-points): 2.3 min on 16 vCPUs (AMD EPYC).", "Together these used 94 vCPU-minutes."]}}